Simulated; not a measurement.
{"formula": "Na4SrSi3O9", "space_group": "R32", "property": "band gap under pressure", "method": {"name": "r²SCAN, from cells of slightly less and more volume with the shape and atoms relaxed, at 0 K", "program": "dft", "known_error": "In our tests of r²SCAN on nine mostly stiff crystals without moments, the gap's dE/d ln V was on average 1.0 eV from the measured one and its dE/dP 7 meV per GPa, though a soft crystal's error per GPa can be many times that."}, "notes": ["The remaining notes are on the crystal's structure and ground state.", "The gap in r²SCAN is typically 20 to 30% too narrow, by our tests."], "caution": "Some of these results are doubtful; see the notes after them.", "structure": {"cell": {"a": 10.779, "c": 6.557}, "sites": [["Na", "3a", 0, 0, 0], ["Na", "9e", 0.4802, 0, 0.5], ["Sr", "3b", 0, 0, 0.5], ["Si", "9d", 0.5339, 0, 0], ["O", "9e", 0.7404, 0, 0.5], ["O", "18f", 0.0634, 0.2022, 0.2309]], "relaxed_in": "r²SCAN", "starting_structure": "a calculated one from the Materials Project"}, "values": {"gap_slope_with_pressure_meV_per_GPa": 81.3, "gap_slope_with_log_volume_eV": -5.16, "least_direct_gap_slope_with_log_volume_eV": -5.4, "hydrostatic_bulk_modulus_GPa": 63.4}, "ground_state": {"method": "r²SCAN", "program": "dft", "energy_above_hull_meV_per_atom": 36, "band_gap_eV": 5.0, "magnetic_order": "none"}, "notes_on_the_results": {"notes": ["With 2% less and more volume (steps of 0.02 in ln V), and the shape and atoms relaxed, the pressure changes by +1.32 and −1.21 GPa, which is a bulk modulus of 63.4 GPa. Each 1% of volume changes a by 0.30% and c by 0.39%.", "The r²SCAN gap changes by +103 meV when squeezed and by −103 meV when stretched, so dE/d ln V is −5.16 eV and dE/dP is 81.3 meV per GPa.", "The least direct gap changes by +108 meV when squeezed and by −108 meV when stretched, so its dE/d ln V is −5.40 eV and its dE/dP is 85.2 meV per GPa.", "Its elastic constants didn't settle whether the structure is mechanically stable, and these results are for it with its symmetry kept."]}, "run_times": {"this_property": ["r²SCAN relaxation in a fixed cell, 5 runs (17 atoms, 6×6×6 k-mesh): from 11 s (2 steps) to 23 s (5 steps) on 16 vCPUs (AMD EPYC), summing to 81 s.", "r²SCAN single point with band energies, 3 runs (17 atoms, 54 k-points, bands at 39 k-points): 22 to 24 s each on 4 vCPUs (AMD EPYC), summing to 69 s.", "Together these used 26 vCPU-minutes."]}}